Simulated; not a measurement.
{"material": "amorphous As₁₄Sn₁₁Te₇₅", "family": "selector and phase-change alloys", "design": {"base": "Te", "second": "As", "second_percent": 14, "third": "Sn", "third_percent": 11, "fourth": null, "fourth_percent": 0}, "nominal_atomic_percent": {"As": 14.0, "Sn": 11.0, "Te": 75.0}, "method": "One cell of this glass, which learned potentials quenched from the melt and DFT then relaxed. One cell's values scatter about the glass's. The melts were cooled under a load, which was chosen to bring six trial glasses near their measured densities. So fast a quench leaves more disorder than a real glass has, and the composition may really crystallise or unmix. VASP then calculated the cells in r²SCAN+rVV10 at one k-point, without spin. A cell counts as relaxed if no force is over 0.15 eV/Å. A learned potential proposes how the ions follow a strain or a field, and directions in which it slides are pinned. That can leave one cell's modulus a fifth too high. The moduli are Voigt's averages, an upper bound. Neighbours are counted within 0.4 Å of the sum of their covalent radii but not across four-membered rings, and their means are over the atoms. The mean bond length averages each kind of bond's median. The formation energy is from the elements' crystals and molecules, whose runs had their own cutoff and k-meshes, with no correction. The electrons' responses are plain r²SCAN's. The spectrum is of independent electrons on a finer mesh, with the empty bands raised by HSE06's shift. Tauc's line is fitted where α is 100,000 to 400,000 per cm. The index is at 1550 nm, from that spectrum alone. The index leaves out the defects' absorption, below the Tauc gap or under 0.25 eV in r²SCAN. A nearly gapless cell's index can be a fifth from the others'.", "check_against_measurements": {"summary": "Against measurements on chalcogenide films and glasses, this method's mean error, and its root-mean-square error in a change, were: density 3% low and 4% (32 cases, and 1 with no value); Young's modulus 14% low and 20% (32 cases); index 7% high and 11% (18 cases); dielectric constant κ 4% high and 24% (8 cases, and 2 with no value); Tauc gap 22% low and 29% (27 cases). Over amorphous materials of all sorts, they were 1% high and 2% for 50 bond lengths, and 1% high and 13% for 53 coordination numbers. Between like materials the Tauc gap did no better than predicting no change. There were too few cases to judge dielectric constant κ. No formation energy or thermal conductivity was compared.", "properties": {"density": {"bar": "met", "least_change_taken_as_resolved": "10%"}, "Young's modulus": {"bar": "missed, with an error in a change of 20%, against a bar of 13% and 44% for predicting no change", "least_change_taken_as_resolved": "22%"}, "refractive index": {"bar": "missed, with an error in a change of 11%, against a bar of 3.5% and 22% for predicting no change", "least_change_taken_as_resolved": "13%"}, "mean bond length": {"bar": "missed, with an error in a change of 2.7% among films, against a bar of 2% and 22% for predicting no change", "least_change_taken_as_resolved": "4%"}, "mean coordination number": {"bar": "missed, with an error in a change of 13% (15% among films), against a bar of 10% and 69% for predicting no change", "least_change_taken_as_resolved": "17%"}}, "failed": {"Tauc gap, between like materials": "an error in a change of 29%, against a bar of 9% and 24% for predicting no change"}}, "atoms_in_the_cell": {"As": 14, "Sn": 11, "Te": 75}, "density_g_per_cm3": 5.694, "youngs_modulus_gpa": 20.774, "mean_coordination": 2.54, "mean_bond_length_angstrom": 2.824, "formation_energy_ev_per_atom": 0.056, "refractive_index": 4.947, "tauc_gap_ev": 0.41, "bulk_modulus_gpa": 16.413, "shear_modulus_gpa": 8.058, "hse06_gap_between_levels_at_gamma_ev": 0.496, "failures": ["It gave no response to a field. Its gap in r²SCAN is under 0.25 eV, which is too narrow for a finite field."], "structure_from_the_learned_potential": {"cubic_cell_side_angstrom": 14.943, "positions_angstrom": {"As": [[5.219, 3.909, 5.869], [11.981, 7.833, 13.729], [9.921, 1.693, 13.504], [1.591, 7.396, 7.134], [11.534, 14.754, 13.692], [9.359, 7.729, 7.042], [7.81, 14.007, 13.489], [6.648, 6.918, 3.877], [12.655, 10.365, 6.499], [0.11, 7.901, 5.212], [7.891, 1.045, 4.591], [14.779, 5.844, 7.982], [4.353, 1.18, 12.537], [2.626, 8.976, 11.337]], "Sn": [[7.443, 9.589, 14.918], [14.814, 9.888, 1.665], [3.981, 0.316, 4.9], [1.412, 12.225, 13.617], [0.365, 14.658, 2.129], [1.125, 2.716, 14.483], [12.072, 1.733, 3.897], [14.679, 14.521, 6.478], [8.851, 5.901, 1.052], [4.252, 5.21, 12.419], [4.957, 8.255, 7.584]], "Te": [[13.824, 8.242, 10.084], [9.389, 3.479, 7.502], [13.829, 1.67, 10.302], [12.93, 12.616, 7.882], [6.912, 13.354, 11.014], [12.886, 6.621, 6.254], [7.196, 6.327, 6.581], [10.328, 8.458, 0.769], [14.067, 12.552, 0.609], [5.865, 12.469, 7.123], [13.233, 7.507, 2.128], [6.144, 14.405, 3.406], [14.857, 5.349, 11.61], [8.82, 13.773, 8.048], [4.836, 10.086, 10.431], [3.104, 6.758, 10.061], [6.821, 7.181, 12.63], [4.203, 12.777, 10.88], [10.85, 5.778, 8.182], [0.848, 6.602, 3.063], [11.6, 3.698, 14.097], [3.688, 3.85, 8.144], [10.77, 10.703, 4.683], [9.441, 11.991, 13.938], [3.868, 14.771, 7.689], [11.299, 4.248, 1.907], [13.175, 13.787, 4.113], [6.086, 2.788, 13.755], [3.318, 8.251, 13.827], [13.3, 2.304, 7.233], [8.275, 10.21, 9.713], [10.647, 13.299, 11.639], [2.559, 9.392, 2.61], [5.859, 4.218, 9.914], [5.682, 13.67, 14.869], [6.137, 7.144, 0.965], [9.688, 2.418, 10.213], [10.622, 14.758, 2.222], [10.205, 7.93, 4.541], [9.74, 4.509, 4.621], [2.424, 0.197, 0.087], [4.926, 2.912, 1.381], [14.669, 12.079, 11.188], [7.35, 10.085, 6.671], [12.665, 10.314, 13.436], [8.702, 1.277, 0.872], [6.635, 1.671, 6.826], [11.121, 0.222, 9.153], [14.805, 10.519, 4.859], [14.626, 2.389, 2.391], [6.185, 1.401, 10.567], [14.653, 5.315, 14.321], [9.659, 14.163, 5.437], [3.634, 10.953, 6.186], [3.302, 2.953, 4.288], [7.303, 4.119, 3.297], [9.051, 5.26, 13.169], [2.01, 12.644, 7.932], [3.457, 11.893, 1.794], [8.021, 11.098, 2.427], [4.174, 6.647, 4.711], [0.479, 9.266, 13.804], [10.618, 7.482, 11.485], [12.388, 4.101, 10.864], [2.421, 2.806, 11.717], [0.65, 3.734, 6.525], [0.73, 9.522, 8.489], [2.938, 4.695, 0.667], [13.926, 0.746, 13.084], [6.189, 9.815, 4.002], [11.249, 9.657, 9.753], [4.786, 10.964, 14.252], [0.955, 14.323, 10.199], [2.043, 13.395, 4.058], [7.433, 7.551, 9.869]]}}, "structure_relaxed_by_dft": {"cubic_cell_side_angstrom": 15.15, "positions_angstrom": {"As": [[4.942, 3.729, 6.014], [12.203, 7.899, 13.892], [10.298, 1.97, 13.722], [1.362, 7.311, 7.35], [11.879, 0.072, 14.148], [9.148, 7.706, 7.318], [7.966, 14.344, 13.863], [6.756, 7.044, 3.705], [12.868, 10.499, 6.886], [14.948, 7.898, 5.5], [7.776, 1.292, 4.714], [14.862, 5.594, 8.155], [4.373, 1.196, 12.788], [2.928, 9.156, 11.51]], "Sn": [[7.782, 9.736, 14.845], [15.114, 9.982, 1.472], [3.953, 0.078, 4.895], [1.532, 12.487, 13.885], [0.376, 14.897, 2.22], [1.165, 2.791, 14.717], [12.334, 1.901, 3.971], [14.982, 14.65, 6.524], [9.184, 6.077, 0.999], [4.2, 5.191, 12.464], [5.004, 8.074, 7.129]], "Te": [[13.898, 7.754, 10.516], [9.808, 3.415, 7.312], [14.097, 1.525, 10.397], [13.241, 12.796, 8.095], [7.31, 13.666, 11.337], [12.776, 6.654, 6.77], [7.178, 6.062, 6.872], [10.637, 8.66, 0.756], [14.376, 12.708, 0.687], [6.07, 12.25, 7.1], [13.437, 7.705, 2.095], [6.252, 14.719, 3.43], [15.088, 5.38, 11.485], [8.891, 14.169, 8.114], [4.916, 10.393, 10.239], [3.292, 6.913, 10.21], [6.841, 6.812, 12.615], [4.609, 13.073, 10.926], [10.64, 5.768, 8.56], [0.737, 6.803, 3.309], [12.039, 3.957, 14.177], [3.305, 3.779, 8.126], [10.807, 10.806, 5.252], [9.687, 12.416, 14.465], [4.112, 14.744, 7.69], [11.628, 4.58, 1.822], [13.286, 14.199, 4.176], [6.128, 2.846, 13.869], [3.611, 8.409, 13.995], [13.539, 2.118, 7.387], [8.155, 10.507, 10.585], [11.009, 13.579, 12.248], [2.524, 9.365, 2.59], [5.551, 4.174, 9.912], [5.76, 13.881, 15.087], [6.419, 7.338, 1.051], [9.888, 2.31, 10.254], [10.677, 0.17, 2.33], [10.441, 8.06, 4.931], [10.112, 4.44, 4.629], [2.522, 0.282, 0.227], [5.088, 3.055, 1.316], [15.123, 12.336, 11.401], [7.162, 9.835, 6.069], [13.005, 10.342, 13.524], [8.972, 1.794, 0.856], [6.46, 1.661, 6.992], [11.294, 0.022, 9.221], [14.996, 10.513, 5.219], [14.741, 2.482, 2.218], [6.058, 1.514, 10.676], [15.103, 5.52, 14.268], [9.746, 14.829, 5.52], [3.677, 11.151, 6.166], [3.222, 2.713, 4.253], [7.576, 4.495, 3.362], [9.253, 5.322, 13.315], [2.144, 12.685, 8.045], [3.61, 11.856, 1.624], [8.186, 11.22, 2.198], [4.267, 6.761, 4.524], [0.626, 9.478, 13.873], [10.559, 7.812, 11.82], [12.16, 3.776, 10.977], [2.385, 2.782, 11.965], [0.486, 3.746, 6.413], [0.54, 9.244, 8.972], [3.024, 4.783, 0.569], [14.233, 0.826, 13.289], [5.857, 10.613, 3.469], [10.926, 10.21, 10.279], [5.002, 11.087, 14.324], [1.105, 14.581, 10.276], [2.058, 13.379, 3.992], [7.488, 7.835, 10.081]]}}, "run_times": ["melt and quench on a learned NEP in LAMMPS, and an anneal on PET-MAD-S 1.6, 6 runs (100 atoms): 632 to 1,058 s each on 4 vCPUs (AMD EPYC, Intel Xeon).", "r²SCAN+rVV10 relaxation in VASP, 6 runs (100 atoms): 963 to 3,033 s each on 16 vCPUs (AMD EPYC, Intel Xeon).", "a step, with no result, 4 runs: 66 to 129 s each on 16 vCPUs (AMD EPYC, Intel Xeon).", "r²SCAN+rVV10 elastic constants in VASP, 6 runs (100 atoms): 1,378 to 2,094 s each on 16 vCPUs (AMD EPYC).", "HSE06 levels in VASP, 4 runs (100 atoms): 167 to 232 s each on 16 vCPUs (Intel Xeon).", "r²SCAN optical spectrum in VASP, 4 runs (100 atoms): 672 to 894 s each on 16 vCPUs (AMD EPYC)."]}